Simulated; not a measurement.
{"formula": "Ho2Ni2Pb", "space_group": "Cmmm", "property": "plasma frequency and Fermi velocity", "method": {"name": "r²SCAN", "program": "Our DFT code and BoltzTraP2 26.3.1", "known_error": "In our tests on 28 metals, its plasma frequencies missed the measured ones by 13% in the median and were mostly too high, most of all in the magnets Fe and FeSn, at 1.7 and 2.6 times the measured."}, "notes": ["BoltzTraP2 interpolated the bands from 2268 irreducible k-points. The sums over the Fermi surface are at 300 K, without spin–orbit coupling. The plasma frequency is Drude's, unscreened. All electrons are taken to have one mean free path λ, which isn't calculated. Correlations that make electrons heavier are left out.", "The remaining notes are on the crystal's structure and ground state.", "Ho is calculated as trivalent, with its 4f electrons held in the core, so their moment and levels are left out. Its PAW file is pslibrary's, regenerated with an added f projector that was set by agreement with VASP.", "The ground state's values with spin–orbit coupling are our DFT code's without it, plus the changes that VASP finds in r²SCAN, since our DFT code can't add it with our PAW files that hold 4f electrons in the core."], "caution": "The crystal's structure or ground state is in some doubt; see the notes after the results.", "values": {"plasma_frequency_eV": 4.68, "rms_fermi_velocity_1e5_m_per_s": 5.44, "resistivity_times_mean_free_path_1e-16_ohm_m2": 13.5, "lowest_plasma_frequency_eV": 2.63, "highest_plasma_frequency_eV": 5.58, "resistivity_times_mean_free_path_along_best_axis_1e-16_ohm_m2": 10.6, "resistivity_times_mean_free_path_along_worst_axis_1e-16_ohm_m2": 29.9}, "structure": {"cell": {"a": 3.942, "b": 14.102, "c": 3.645}, "sites": [["Ho", "4i", 0, 0.1405, 0], ["Ni", "4j", 0, 0.2991, 0.5], ["Pb", "2c", 0.5, 0, 0.5]], "relaxed_in": "r²SCAN", "starting_structure": "a calculated one from the Materials Project"}, "ground_state": {"method": "r²SCAN", "program": "our DFT code", "energy_above_hull_meV_per_atom": 0, "magnetic_order_without_4f_moments": "none"}, "notes_on_the_results": {"notes": ["The plasma frequency is 5.58 eV along c, 5.27 along a and 2.63 along b, with a root mean square of 4.68. On their own k-mesh, these sums have 0.57 states per eV and atom at the Fermi level.", "The resistivity times λ is 10.6 × 10⁻¹⁶ Ω m² along a, 10.6 along c and 29.9 along b, with a harmonic mean of 13.5.", "The remaining notes are on the crystal's structure and ground state.", "Learned potentials relaxed some other structures of this formula and put them higher, and DFT didn't calculate them, so one may still be lower."]}, "run_times": {"this_property": ["Our DFT code, r²SCAN single point with band energies, 5 runs (5 atoms, 448 k-points): from 18 s (bands at 320 k-points) to 23 s (bands at 335 k-points) on 4 vCPUs (AMD EPYC), summing to 1.7 min.", "Our DFT code, r²SCAN single point with band energies, 3 runs (5 atoms, 448 k-points): from 13 s to 17 s (both of those: bands at 1,134 k-points) on 16 vCPUs (AMD EPYC), summing to 44 s.", "BoltzTraP2, band interpolation and Boltzmann transport, 4 runs (5 atoms, 5 bands): from 6 s (138 irreducible k-points) to 31 s (2,268 irreducible k-points) on 4 vCPUs (Intel Xeon), summing to 54 s.", "Together these used 22 vCPU-minutes."]}}